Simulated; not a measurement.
{"step": "H2O* → OH* + H*", "covered_by": "hfac*, 2 in the cell, or 1.3 a nm²", "abbreviations": {"hfac": "hexafluoroacetylacetonate, C5HO2F6"}, "face": "Ru(0001)", "about": "Part of a network of reactions for the thermal atomic layer deposition of Ru on itself. The slab was cut from the crystal at rev-vdW-DF2's lattice (a = 2.711, c = 4.276 Å), and is 6.4 Å thick, with its lowest 50% of atoms held. In rev-vdW-DF2's tests of this slab with Cl, CO and an adatom, a finer k-mesh than the energies' moved an energy of adsorption by up to 0.01 eV (0.5%), a wider cell (where the site was the same) by 0.01 eV (0.6%), and more held layers by 0.07 eV (3.3%), where the percentages are of those energies' mean size.", "method": "Plane-wave PAW DFT in our DFT code. rev-vdW-DF2 made the structures and vibrations, from starts that learned potentials proposed, and r²SCAN+rVV10, optB88-vdW and RPBE are single points on those structures. optB88-vdW is close kin to rev-vdW-DF2, so their agreement shows little. RPBE has no dispersion, so it binds large fragments too weakly, to the slab and to each other. A star marks what is adsorbed. Energies are electronic, with no zero-point energy unless they say so. PET-MAD ran with D3 dispersion. The slab is Ru100, with its lowest 50 atoms held, in a cell of 1.59 nm² by 25 Å, with a dipole correction. Its k-mesh is 2×2 shifted for structures and 3×3 shifted for energies, which are extrapolated from a Gaussian smearing of 0.2 eV. Each energy had a search for lower electronic states. rev-vdW-DF2's also tested for a magnet, and the other methods have spin only where it found one. In a bond or a structure the slab's atoms are marked (s) and the layer's (l), and z is from the slab's highest atom under the layer alone. Atoms count as bonded within 1.22 times the sum of their covalent radii plus 0.1 Å, and hollows of different stacking aren't told apart. Wavenumbers are with the slab held still, so by the reduced mass the stretch of a bond to one of its atoms is too low, by up to about half where that atom is much the lighter. The layer is held still too, so the stretch of a heavy atom's bond to one of its light atoms can be several times too low. The layer's copies are spectators, and whatever the equation names is added to them. Every structure has that same count, which stay whole on the slab but are arranged anew, and its energy is taken against the layer alone, as its own search arranged it, which needn't be the lowest way. What is added can squeeze the spectators into the rest of a small cell, which can cost more than on a wide face at this coverage. Only a metal atom that is added, bare or in a complex, may bond to spectators, and not if one of its ligands is their like. Any other bond to one counts as another species, and so as another step. Whether such a layer would form, or last at a process's temperature, isn't tested here. Each reactant and product is at its lowest found, in a cell of its own with the whole layer.", "the_layer_alone_in_rev-vdW-DF2": {"copies_by_their_bonds": {"C to 1 Ru (×2); C to 2 Ru; O to 2 Ru (×2)": 2}}, "search": "The learned potential PET-MAD began 18 scans and 40 guesses with the bonds half made, tried tops in 64 further arrangements of the spectators, and refined the lowest. DFT tried 3 of its lowest paths, and a lower one may exist. Moves between sites, of the spectators too, are taken to be faster than the step.", "known_errors": ["Against 15 barriers of small molecules on Ru, Rh, Ir and NiAl, derived from measurements (three are those of functionals that match molecular beams, one of them RPBE), the mean absolute error was 0.41 eV (46% of the mean size) in rev-vdW-DF2, 0.50 (55%) in r²SCAN+rVV10, 0.35 (39%) in optB88-vdW and 0.16 (18%) in RPBE. On average rev-vdW-DF2 put the 7 from the gas 0.56 eV (77%) too low, the 5 splittings on the surface 0.29 eV (31%) too low and the 3 recombinations 0.28 eV (22%) too high. In rev-vdW-DF2, 29 differences between them of over 0.2 eV (0.87 on average) were 58% off, and 86% had the right sign. So rev-vdW-DF2 missed our pass mark (0.2 eV and 25%, with differences under 50% off and 85% right in sign). RPBE met it. Trends between faces are barely tested. No measured case had a halogen, a precursor or a large ligand, or was on Mo or a silicide.", "That check is of clean faces. Among spectators only two values were checked, water's binding among O on Ru and CO's barrier to burning among O on Rh (with 0.44 of a layer, against the measured 0.5), and the mean absolute error was 0.18 eV (20% of the mean size) in rev-vdW-DF2, 0.33 (37%) in r²SCAN+rVV10, 0.18 (21%) in optB88-vdW and 0.27 (30%) in RPBE. These are too few for a pass.", "A lower arrangement may exist. A fragment that is no step's reactant has seldom had such a start.", "Of 161 random states and tops on covered faces, a search twice as long from another seed found one lower by over 0.1 eV for 29 (18%), by 1.12 eV at most, and only a higher one for 25. It found one for 1 of the 2 that had none.", "In 14 random cases with no spin in the narrower cells, VASP's r²SCAN+rVV10 gave the saddles' heights over their two ends within 0.008 eV of this program's on average (1.0% of their mean size), and 0.04 eV at worst."], "outcome": "The top is a saddle that was converged on DFT's forces, with a negative curvature along its mode. DFT relaxations from its two sides gave the structures before and after it. Those could stop at 0.05 eV/Å, so either may be a shelf and no true minimum.", "top_above_the_reactants_eV": {"covered": {"rev-vdW-DF2": 1.36, "r²SCAN+rVV10": 1.44, "optB88-vdW": 1.39, "RPBE": 1.33, "range": "0.11 eV, 8% of their mean size (0.08 eV without RPBE)"}, "clean": {"rev-vdW-DF2": 0.81, "r²SCAN+rVV10": 0.87, "optB88-vdW": 0.84, "RPBE": 0.89}}, "top_above_the_free_molecule_eV": {"covered": {"rev-vdW-DF2": 0.17, "r²SCAN+rVV10": 0.1, "optB88-vdW": 0.19, "RPBE": 0.77, "range": "0.67 eV, 218% of their mean size (0.09 eV without RPBE)", "signs": "agree"}, "clean": {"rev-vdW-DF2": 0.2, "r²SCAN+rVV10": 0.12, "optB88-vdW": 0.23, "RPBE": 0.72}}, "top_above_the_products_eV": {"covered": {"rev-vdW-DF2": 1.43, "r²SCAN+rVV10": 1.58, "optB88-vdW": 1.42, "RPBE": 1.33, "range": "0.25 eV, 17% of their mean size (0.16 eV without RPBE)"}, "clean": {"rev-vdW-DF2": 1.34, "r²SCAN+rVV10": 1.49, "optB88-vdW": 1.33, "RPBE": 1.17}}, "reaction_energy_eV": {"covered": {"rev-vdW-DF2": -0.07, "r²SCAN+rVV10": -0.13, "optB88-vdW": -0.03, "RPBE": 0.01, "range": "0.14 eV, of values near zero (0.10 eV without RPBE)", "signs": "too near zero to tell"}, "clean": {"rev-vdW-DF2": -0.53, "r²SCAN+rVV10": -0.62, "optB88-vdW": -0.49, "RPBE": -0.28}}, "rise_of_the_top_from_the_clean_face_eV": {"rev-vdW-DF2": -0.03, "r²SCAN+rVV10": -0.02, "optB88-vdW": -0.04, "RPBE": 0.06, "range": "0.10 eV, of values near zero (0.02 eV without RPBE)", "signs": "differ, but only by RPBE's"}, "rates": {"about": "By transition-state theory, at kT/h over the highest in free energy of the top and the two sides, with no tunnelling, diffusion or count of equivalent paths. Where two fragments meet, a constant is per site, and is to be multiplied by both coverages. The adsorbate's atoms vibrate harmonically on a rigid slab, with imaginary modes and those under 50 cm⁻¹ raised to that, which understates the entropy of what is loosely bound. They leave out the layer's own vibrations and the entropy of its arrangements.", "°C": [200, 300, 400], "forward": {"rev-vdW-DF2_zero_point_change_to_the_top_eV": -0.24, "rev-vdW-DF2_prefactor_over_the_top_at_300_°C_per_s": "1.9e+13", "log10_rate_constant_per_s": {"rev-vdW-DF2": [1.3, 3.5, 5.0], "r²SCAN+rVV10": [0.4, 2.7, 4.4], "optB88-vdW": [0.9, 3.2, 4.8], "RPBE": [1.5, 3.7, 5.2], "range": [1.1, 1.0, 0.8], "range_without_RPBE": [0.9, 0.8, 0.6]}}, "backward": {"rev-vdW-DF2_zero_point_change_to_the_top_eV": -0.06, "rev-vdW-DF2_prefactor_over_the_top_at_300_°C_per_s": "1.5e+13", "log10_rate_constant_per_s": {"rev-vdW-DF2": [-1.5, 1.1, 3.0], "r²SCAN+rVV10": [-3.0, -0.2, 1.9], "optB88-vdW": [-1.4, 1.2, 3.1], "RPBE": [-0.4, 2.0, 3.7], "range": [2.6, 2.2, 1.8], "range_without_RPBE": [1.6, 1.4, 1.2]}}, "from_the_gas": {"about": "Of an ideal gas that is trapped at every collision, and then either leaves or takes this step, on 15 sites a nm². It assumes a free way to where the path begins, which may be a ready hole in the layer, so the real chance may be orders of magnitude lower.", "collisions_per_site_and_s_at_10_Pa": [19000.0, 17000.0, 16000.0], "log10_chance_per_collision_if_the_way_in_is_free": {"rev-vdW-DF2": [-3.5, -3.3, -3.2], "r²SCAN+rVV10": [-2.8, -2.7, -2.7], "optB88-vdW": [-3.7, -3.5, -3.3], "RPBE": [-9.9, -8.6, -7.7], "range": [7.1, 5.9, 5.0], "range_without_RPBE": [0.9, 0.8, 0.6]}}}, "in_rev-vdW-DF2": {"apart": {"H2O*": "O to 1 Ru", "H*": "H to 3 Ru", "OH*": "O to 3 Ru"}, "along_the_path": {"before": {"eV_against_the_top_on_the_structures_mesh": -1.04, "parting_O1–H2_Å": 0.97, "bonded": "O to 1 Ru"}, "top": {"eV_against_the_top_on_the_structures_mesh": 0.0, "parting_O1–H2_Å": 1.47, "bonded": "O to 1 Ru; H to 1 Ru"}, "after": {"eV_against_the_top_on_the_structures_mesh": -1.26, "parting_O1–H2_Å": 2.88, "bonded": "O to 3 Ru; H to 3 Ru"}}, "at_the_top": {"bonds_to_the_slab_Å": {"O1–Ru(s)": [2.08], "H2–Ru(s)": [1.92]}, "own_bonds_Å": {"O1–H3": 0.98}, "bader_charge_e": -0.32, "bader_charges_e": {"O1": -0.98, "H2": 0.09, "H3": 0.57}, "work_function_eV": {"the_layer_alone": 5.59, "with_it": 5.56}, "wavenumbers_cm-1": "1155i 120 188 428 473 675 782 952 3528", "to_the_nearest_spectators_Å": ["H3–O(l) 2.08", "O1–F(l) 2.99"], "structure_Å": "O1 0.00 0.00 1.91; H2 -1.00 0.77 1.16; H3 0.46 0.73 2.38; Ru(s) 0.51 -0.01 -0.10; Ru(s) -2.26 0.06 -0.10; O(l) 0.49 2.68 1.65; F(l) 2.29 -1.83 2.48"}}, "notes": ["Some of the clean face's values are from a cell of another width."], "doubts": ["The barrier to getting through the layer from the gas has no estimate here, and may be what limits this step."], "run_times": ["a search for a fragment's layers with the learned potential PET-MAD (212 atoms): 6,185 s on 16 vCPUs (AMD EPYC).", "anneals by molecular dynamics, and relaxations with a learned potential, and not DFT (128 atoms): 89 s on one shared H100.", "relaxations with a learned potential, and not DFT (128 atoms): 2 s on one shared H100.", "rev-vdW-DF2 relaxation of a slab in our DFT code, 4 runs (128 atoms): 179 to 399 s each on 16 vCPUs (AMD EPYC, Intel Xeon).", "a run of our DFT code that needed more memory, 2 runs (128 to 131 atoms): 363 to 1,669 s each on 16 vCPUs (AMD EPYC, Intel Xeon).", "rev-vdW-DF2 single point on a slab in our DFT code, with a search for lower electronic states, 2 runs (128 to 131 atoms): 447 to 471 s each on 32 vCPUs (AMD EPYC).", "a search for a fragment's poses with the learned potential PET-MAD (103 atoms): 114 s on 16 vCPUs (AMD EPYC).", "a search for a step's saddles with the learned potential PET-MAD, 2 runs (103 to 131 atoms): 1,314 to 2,078 s each on 16 vCPUs (AMD EPYC, Intel Xeon).", "a search for a fragment's poses among spectators with the learned potential PET-MAD (131 atoms): 451 s on 16 vCPUs (Intel Xeon).", "rev-vdW-DF2 search for a saddle and its ends in our DFT code, with the learned potential PET-MAD choosing the steps (131 atoms): 2,767 s on 16 vCPUs (Intel Xeon).", "rev-vdW-DF2 single point on a slab in our DFT code, with a search for lower electronic states, 2 runs (128 atoms): 69 to 893 s each on 16 vCPUs (AMD EPYC).", "r²SCAN+rVV10 single point on a slab in our DFT code, with a search for lower electronic states, 2 runs (128 to 131 atoms): 574 to 806 s each on 16 vCPUs (Intel Xeon).", "optB88-vdW single point on a slab in our DFT code, with a search for lower electronic states, 2 runs (128 to 131 atoms): 114 to 141 s each on 16 vCPUs (AMD EPYC).", "RPBE single point on a slab in our DFT code, with a search for lower electronic states, 2 runs (128 to 131 atoms): 107 to 119 s each on 16 vCPUs (AMD EPYC).", "rev-vdW-DF2 force constants of an adsorbate by finite differences in our DFT code (131 atoms): 872 s on 16 vCPUs (AMD EPYC)."]}